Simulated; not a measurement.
{"material": "amorphous Si₄₇Zn₃₆Al₁₇ oxide", "family": "silicate glasses and oxynitrides", "design": {"base": "Si", "second": "Zn", "second_percent": 36, "third": "Al", "third_percent": 17, "fourth": null, "fourth_percent": 0, "nitrogen": 0}, "nominal_atomic_percent": {"Al": 6.65, "O": 60.86, "Si": 18.4, "Zn": 14.09}, "method": "The learned potential PET-MAD-S 1.6 cooled 6 melts of about 99 atoms (starting temperature 3400 to 4000 K) at 76 to 89 K/ps, with its pressure corrected to DFT's, to 45% of their starting temperature, and then to 300 K in a few ps. r²SCAN+rVV10 then relaxed each glass's atoms and volume at 0 K. Springs kept the hot anions from pairing. So fast a quench leaves more disorder than a real glass has, and the composition may really crystallise or unmix. VASP then calculated the cells in r²SCAN+rVV10 at one k-point, without spin. A cell counts as relaxed if no force is over 0.15 eV/Å. A learned potential proposes how the ions follow a strain or a field, and directions in which it slides are pinned. That can leave one cell's modulus a fifth too high. The moduli are Voigt's averages, an upper bound. Neighbours are counted within 1.32 times the cation's usual distance to its three nearest anions, and their means are over the cations. The mean bond length averages each kind of bond's median. The formation energy is from the elements' crystals and molecules, whose runs had their own cutoff and k-meshes, with no correction. The electrons' responses are plain r²SCAN's. The spectrum is of independent electrons on a finer mesh, with the empty bands raised by HSE06's shift. Tauc's line is fitted where α is 30,000 to 200,000 per cm, and no gap is given where it ends well below the cells' lowest transitions. The index is at 633 nm, from ε∞ in a finite field, with that spectrum's dispersion.", "check_against_measurements": {"summary": "Against measurements on dense films and bulk glasses of oxides and oxynitrides, this method's mean error, and its root-mean-square error in a change, were: density 1% low and 5% (45 cases); Young's modulus 18% low and 21% (29 cases); index 1% high and 3% (34 cases); dielectric constant κ 3% low and 37% (76 cases); Tauc gap 13% low and 23% (31 cases, and 1 with no value). Over amorphous materials of all sorts, they were 1% high and 2% for 50 bond lengths, and 1% high and 13% for 53 coordination numbers. No formation energy or thermal conductivity was compared.", "properties": {"density": {"bar": "met", "least_change_taken_as_resolved": "12%"}, "Young's modulus": {"bar": "missed, with an error in a change of 21% (23% among films), against a bar of 11% and 64% for predicting no change", "least_change_taken_as_resolved": "26%"}, "refractive index": {"bar": "missed, with an error in a change of 4.1% among films, against a bar of 3.5% and 19% for predicting no change", "least_change_taken_as_resolved": "7%"}, "dielectric constant κ": {"bar": "missed, with an error in a change of 37% (45% among films), against a bar of 15% and 90% for predicting no change", "least_change_taken_as_resolved": "45%"}, "Tauc gap": {"bar": "missed, with an error in a change of 23%, against a bar of 9% and 39% for predicting no change", "least_change_taken_as_resolved": "26%"}, "mean bond length": {"bar": "missed, with an error in a change of 2.7% among films, against a bar of 2% and 22% for predicting no change", "least_change_taken_as_resolved": "4%"}, "mean coordination number": {"bar": "missed, with an error in a change of 13% (15% among films), against a bar of 10% and 69% for predicting no change", "least_change_taken_as_resolved": "17%"}}}, "density_g_per_cm3": {"mean": 3.281, "standard_error": 0.075, "cells": 6}, "youngs_modulus_gpa": {"mean": 75.204, "standard_error": 5.263, "cells": 6}, "refractive_index": {"mean": 1.615, "standard_error": 0.019, "cells": 4}, "static_dielectric_constant": {"mean": 6.849, "standard_error": 0.324, "cells": 4}, "tauc_gap_ev": {"mean": 4.614, "standard_error": 0.083, "cells": 4}, "mean_coordination": {"mean": 4.124, "standard_error": 0.032, "cells": 6}, "mean_bond_length_angstrom": {"mean": 1.785, "standard_error": 0.003, "cells": 6}, "formation_energy_ev_per_atom": {"mean": -2.592, "standard_error": 0.008, "cells": 6}, "reuss_lower_bound_on_youngs_modulus_gpa": 66.291, "neighbours": {"Al": {"O": {"number": 4.325, "median_distance_angstrom": 1.777}}, "O": {"Al": {"number": 0.478, "median_distance_angstrom": 1.777}, "Si": {"number": 1.207, "median_distance_angstrom": 1.628}, "Zn": {"number": 0.97, "median_distance_angstrom": 1.986}}, "Si": {"O": {"number": 4.009, "median_distance_angstrom": 1.628}}, "Zn": {"O": {"number": 4.179, "median_distance_angstrom": 1.986}}}, "spectrum": {"note": "Near and below the gap it includes the defect states that so fast a quench leaves.", "photon_energy_ev": [3.6, 4.1, 4.6, 5.1, 5.6, 6.1, 6.6, 7.1, 7.6], "epsilon_2": [0.0, 0.0, 0.002, 0.024, 0.122, 0.252, 0.426, 0.569, 0.713]}, "notes_on_the_results": {"remarks": ["HSE06's highest filled and lowest empty levels at Γ, which may be a defect's, lie 4.29, 4.86, 4.97, 4.60 eV apart in the cells. It puts the six levels on each side of the gap 1.32 eV further apart, on average, than r²SCAN does.", "Tauc's line is fitted to the cells' mean r²SCAN spectrum of independent electrons, raised by that much, where α is 30,000 to 200,000 cm⁻¹. α first reaches 10,000 cm⁻¹ at 5.35 eV and 100,000 cm⁻¹ at 6.95 eV.", "The cells' own indices are 1.626, 1.658, 1.567, 1.609, and those cells' mean density is 3.248 g/cm³."]}, "run_times": ["melt and quench on the learned potential PET-MAD-S 1.6 (with VASP's single points, to correct its pressure), 6 runs (97 to 102 atoms): 5,418 to 8,929 s each on 4 vCPUs (AMD EPYC).", "r²SCAN+rVV10 relaxation in VASP, 6 runs (97 to 102 atoms): 544 to 1,379 s each on 16 vCPUs (AMD EPYC, Intel Xeon).", "r²SCAN response to a field in VASP, 4 runs (97 to 102 atoms): 633 to 2,014 s each on 16 vCPUs (AMD EPYC, Intel Xeon).", "r²SCAN response to a field in VASP (again, by damped steps, as the Born charges had missed their sum rule), 2 runs (97 to 100 atoms): 1,464 to 4,736 s each on 16 vCPUs (AMD EPYC, Intel Xeon).", "r²SCAN+rVV10 force constants in VASP, 4 runs (97 to 102 atoms): 878 to 1,691 s each on 16 vCPUs (AMD EPYC, Intel Xeon).", "r²SCAN+rVV10 elastic constants in VASP, 6 runs (97 to 102 atoms): 1,667 to 2,229 s each on 16 vCPUs (AMD EPYC, Intel Xeon).", "HSE06 levels in VASP, 4 runs (97 to 102 atoms): 166 to 199 s each on 16 vCPUs (AMD EPYC, Intel Xeon).", "r²SCAN optical spectrum in VASP, 4 runs (97 to 102 atoms): 591 to 768 s each on 16 vCPUs (AMD EPYC, Intel Xeon)."]}